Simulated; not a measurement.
{"formula": "Tl2(SH)Br", "space_group": "P2_1/m", "property": "Bader charges", "method": {"name": "r²SCAN+rVV10, with Bader's analysis of the density", "program": "our DFT code", "known_error": "In our tests on over 100 crystals, our DFT code's and VASP's mean charges of an element differed by 0.01 e in the median, and by about 0.3 e at most, in perchlorates, where our DFT code's match a calculation with all the electrons."}, "notes": ["A Bader charge is not an oxidation state: in a salt it's usually smaller, and in an alloy it also counts how the atoms share the space.", "Our own script averages the atoms' charges, and gives any maximum of the density on a bond between two like atoms of a non-metal or metalloid to those atoms.", "The values leave out spin–orbit coupling.", "The remaining notes are on the crystal's structure and ground state.", "Without spin–orbit coupling, the gap in r²SCAN+rVV10 of a halide of Tl or Pb is typically about 10% too narrow.", "With spin–orbit coupling a gap in r²SCAN+rVV10 is usually too narrow, so it needn't be nearer the real one than the gap without."], "caution": "The crystal's structure or ground state is in some doubt; see the notes after the results.", "structure": {"cell": {"a": 6.442, "b": 4.6, "c": 9.246, "beta": 109.22}, "sites": [["Tl", "2e", 0.2664, 0.25, 0.4336], ["Tl", "2e", 0.2823, 0.25, 0.9949], ["H", "2e", 0.5671, 0.25, 0.7743], ["S", "2e", 0.7871, 0.25, 0.8055], ["Br", "2e", 0.76, 0.25, 0.3001]], "relaxed_in": "r²SCAN+rVV10", "starting_structure": "a calculated one, made by putting other elements into a structure from the Materials Project or the Crystallography Open Database and relaxing it with the learned potential PET-OMat"}, "values": {"mean_charges_e": {"Tl": 0.62, "H": -0.03, "S": -0.55, "Br": -0.67}, "mean_basin_volumes_Å3": {"Tl": 29.6, "H": 5.7, "S": 28.0, "Br": 36.5}}, "ground_state": {"method": "r²SCAN+rVV10", "program": "our DFT code", "energy_above_hull_meV_per_atom": 14, "magnetic_order": "none"}, "notes_on_the_results": {"notes": ["The remaining notes are on the crystal's structure and ground state.", "The crystal's relaxation moved far from the starting structure."]}, "run_times": {"this_property": ["Our DFT code, r²SCAN+rVV10 single point with Bader charges (10 atoms, 150 k-points): 7 s on 16 vCPUs (AMD EPYC)."]}}